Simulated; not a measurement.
{"property": "hyperfine couplings of a paramagnetic defect, as ESR and ENDOR would see them", "host": "3C-SiC", "formula": "SiC", "defect": "Mn on a site of Si", "symbol": "Mn_Si", "charge": -2, "spin_S": "5/2", "method": "Every coupling is calculated by DFT, and not measured, in the plane-wave PAW program VASP 6.6.1 (a patched build), with the tensors as in Szász, Hornos, Marsman and Gali (Phys. Rev. B 88, 075202). Each is under its method's name: the screened hybrid HSE06; DD-PBE0, an unscreened hybrid with a share of 1/ε∞ = 0.153 of exact exchange (with ε∞ from r²SCAN in our DFT code); the meta-GGA r²SCAN; or the GGA PBEsol. With less exact exchange a trapped carrier tends to spread further. The cell has 216 sites, on r²SCAN's lattice from our DFT code, with the Γ point alone, a cutoff of 400 eV and the PAW files C, Mn_pv and Si_GW. The starting structure and the spin came from an earlier search over sites, shapes and spins, in r²SCAN and HSE06 in our DFT code. HSE06 relaxed it at that spin, aiming at forces under 0.05 eV/Å. Each method was then made self-consistent at that one structure and spin, from HSE06's orbitals. The contact term includes VASP's perturbative term for the core's polarisation at C and Mn, which VASP finds with a GGA's potential in every method. It leaves out the frozen core's polarisation at Si. No zero-field splitting is given, since this method can't give one for spins on heavier atoms or on separate anions. The calculation is scalar-relativistic, with no spin–orbit coupling, and so has no g shift and no orbital term. It has no vibrations either. Nuclear spins, moments and abundances are from EasySpin's table, after Stone (IAEA INDC(NDS)-0658 and 0650).", "lab_check": "For transition-metal guests' own nuclei, the method missed its check against 28 measured couplings: HSE06's median error in a coupling's size was 39%, with 8 within 30%. DD-PBE0's was 39%, r²SCAN's 51% and PBEsol's 48%. Even the 16 d³ and d⁵ ions of V to Fe, which have little orbital moment, were all too small in size in HSE06, by 30 to 57%. The 5 d⁷ and d⁸ ions of Co, Ni and Cu, whose orbital term is left out, were all too large, by 15 to 216%. For nuclei other than transition-metal guests' own, the method passed its check against 73 measured couplings of 45 centres: HSE06's median error in a coupling's size was 7%, with 65 within 30%. DD-PBE0's was 7%, r²SCAN's 10% and PBEsol's 19%. HSE06's median error in 16 measured quadrupole couplings' sizes was 8%, and 58 of 71 centres had the point group of their source's model. Signs weren't checked, and many of the measured values were read from abstracts or from others' tables. Another 8 measured centres have no finished calculation.", "known_error": "In tests in HSE06 on a few centres, the largest coupling of the atom with the most spin changed by up to 7% in a cell twice as large (5 centres, in SiC, AlN, Si₃N₄ and HfO₂), by up to 3% with a higher cutoff and finer grids (9 centres), and by under 1% when relaxed further (10). In the first two of those tests, weaker couplings changed by up to 11% and 6%. All of those were at the Γ point. For five more centres in smaller cells of InGaZnO₄, In₂O₃ and ZnO, three of them at a mean-value point, the higher cutoff and finer grids changed none by over 4%. In narrower gaps the spin reaches further, and the errors are larger: for Se⁺ in Si, in PBEsol, 512 sites on a mesh changed the nearest Si's coupling by about 20%, and a weaker one by over a factor of two. Each PAW file was tested on a few small radicals or free ions, against all-electron X2C in PySCF in the same functional, with the coupling's operator by our own code. Each isotope below has VASP's error in a for the worst test with s-like spin, and for the worst with pure p or d spin, whose a comes from polarisation alone, where there was such a test. Those errors are percentages of the all-electron HSE06 value, and a positive one lies on the side away from zero. With p or d spin, much of r²SCAN's and PBEsol's difference from HSE06 in a is this error in the core's treatment, so b and the atoms' spins compare the functionals more fairly. The field gradients weren't tested in that way. Quadrupole couplings of B, Zn, Ga, Ge and In may be somewhat off. Searching 47 defects again, with three times the random moves, found a state that was over 0.1 eV lower at 5 of their 154 stable charges (3%), all in oxides.", "definitions": "Couplings are for H = S·A·I, with the state's whole spin S, and include the sign of the isotope's magnetic moment. The isotropic part a is the contact term. The axial part b is half of the dipolar principal value of largest size, so an axial tensor has a + 2b along its axis and a − b across it. At g = 2, 28.0 MHz splits a line by 1 mT. Vzz is the electric field gradient's principal value of largest size, and η is |Vxx − Vyy|/|Vzz|. In the methods other than HSE06, b and Vzz are from the principal values whose axes lie nearest to HSE06's. An atom's spin is the net spin, in electrons, of all the space that is nearer to it than to any other atom, so a vacancy's is shared among its neighbours. The parts by angular momentum are those within its PAW sphere, which misses much of a diffuse orbital and can take in some of a neighbour's. Places are in Å from the defect's middle. They and the axes are in the Cartesian frame of the primitive cell below. A small v is a vacancy.", "notes": ["Spin lies in the d shell of Mn. Except in high-spin d⁵ and octahedral d³, the missing orbital term can change its couplings by up to a factor of three, or even their sign.", "No mesh was run in this host to show the one k-point's error. In most centres in 4H-SiC a mesh moves some shell's coupling by over a tenth in PBEsol, so some here are probably as rough."], "structure_in_HSE06": {"in_words": "One Mn lies on a 4-fold site of Si, with 4 C at 2.06 Å.", "atoms_as_element_x_y_z_spin": ["Mn 0.00 0.00 0.00 4.30", "C 1.19 -1.19 -1.19 0.04", "C -1.19 1.19 -1.19 0.04", "C 1.19 1.19 1.19 0.04", "C -1.19 -1.19 1.19 0.04"]}, "spin_on_all_atoms_by_element": {"HSE06": {"C": 0.32, "Si": 0.38}, "DD-PBE0": {"C": 0.39, "Mn": 4.11, "Si": 0.5}, "r²SCAN": {"C": 0.43, "Mn": 3.97, "Si": 0.6}, "PBEsol": {"C": 0.59, "Mn": 3.45, "Si": 0.96}}, "isotopes": {"⁵⁵Mn": {"I": "5/2", "γ/2π_MHz/T": 10.529, "Q_barn": 0.33, "natural_abundance_percent": 100.0, "tests_on_radicals": {"with pure d spin": {"all_electron_a_in_HSE06_MHz": -291, "VASP's_error_percent": {"HSE06": -9, "r²SCAN": 13, "PBEsol": 0}}}}, "¹³C": {"I": "1/2", "γ/2π_MHz/T": 10.708, "natural_abundance_percent": 1.07, "tests_on_radicals": {"with s-like spin": {"all_electron_a_in_HSE06_MHz": 288, "VASP's_error_percent": {"HSE06": 1, "r²SCAN": 9, "PBEsol": 5}}, "with pure p spin": {"all_electron_a_in_HSE06_MHz": 83.2, "VASP's_error_percent": {"HSE06": 5, "r²SCAN": 40, "PBEsol": 19}}, "VASP's_error_in_b_in_HSE06_percent": 3}}, "²⁹Si": {"I": "1/2", "γ/2π_MHz/T": -8.465, "natural_abundance_percent": 4.6832, "tests_on_radicals": {"with s-like spin": {"all_electron_a_in_HSE06_MHz": -416, "VASP's_error_percent": {"HSE06": 1, "r²SCAN": -5, "PBEsol": 2}}, "with pure p spin": {"all_electron_a_in_HSE06_MHz": -145, "VASP's_error_percent": {"HSE06": 3, "r²SCAN": -15, "PBEsol": 8}}, "VASP's_error_in_b_in_HSE06_percent": -1}}}, "about_the_shells": "No symmetry was imposed on the runs. The approximate point group has those of the crystal's operations that keep the nearby atoms within 0.07 Å (0.2 Å in a flexible network, if its bonds match), and the main spins and their couplings within 15%, in HSE06 or on a mesh if one was run. Spins and tensors are averaged over it, since the supercell and its k-point often have less symmetry than the defect. Where they split like nuclei by more than that, the group found is too low. A shell is the nuclei of one element that lie about as far from the defect's middle and whose principal values match within about 5% of the largest, by symmetry or by chance. Its values are their mean, and its place, neighbours and axis are those of one of them. Only the defect's own atoms, those with the most spin and the most strongly coupled are given, and none that lies nearly as close to the defect's image in the next cell. The values are for one frozen structure, whose spin can be gathered on fewer atoms than ESR finds. A real centre that hops or tunnels between like distortions shows their average, and one on another of the host's sites may differ.", "approximate_point_group": "Td", "shells": [{"nucleus": "⁵⁵Mn", "count": 1, "role": "the defect's own and the one with the most spin in HSE06", "place_Å": "0.00 0.00 0.00", "neighbours": "4 C at 2.06 Å", "spin_on_each_atom": {"HSE06": 4.296, "DD-PBE0": 4.11, "r²SCAN": 3.969, "PBEsol": 3.45}, "spin_in_its_sphere_in_HSE06": {"s": 0.031, "p": 0.103, "d": 3.957}, "isotropic_a_MHz": {"DD-PBE0": -66.6, "r²SCAN": -35.4}, "core's_part_of_a_in_HSE06_MHz": -205, "axial_b_MHz": {"HSE06": 0.0, "DD-PBE0": 0.0, "r²SCAN": 0.0, "PBEsol": 0.0}, "quadrupole_coupling_eQVzz/h_MHz": {"HSE06": 0.0, "DD-PBE0": 0.0, "r²SCAN": 0.0, "PBEsol": 0.0}}, {"nucleus": "¹³C", "count": 4, "place_Å": "1.19 1.19 1.19", "from_the_nearest_atom_with_the_most_spin_Å": 2.06, "neighbours": "3 Si at 1.82 Å and 1 Mn at 2.06 Å", "spin_on_each_atom": {"HSE06": 0.036, "DD-PBE0": 0.044, "r²SCAN": 0.045, "PBEsol": 0.055}, "spin_in_its_sphere_in_HSE06": {"s": -0.005, "p": -0.008}, "isotropic_a_MHz": {"DD-PBE0": -6.66, "r²SCAN": -5.25}, "core's_part_of_a_in_HSE06_MHz": 0.08, "axial_b_MHz": {"HSE06": 1.07, "DD-PBE0": 1.11, "r²SCAN": 1.13, "PBEsol": 1.07}, "principal_values_in_HSE06_MHz": [-7.96, -7.96, -4.75], "axis_of_b_in_HSE06": "0.58 0.58 0.58"}, {"nucleus": "²⁹Si", "count": 12, "place_Å": "2.18 -0.02 -2.18", "from_the_nearest_atom_with_the_most_spin_Å": 3.08, "neighbours": "4 C at 1.82 to 1.90 Å", "spin_on_each_atom": {"HSE06": 0.024, "DD-PBE0": 0.027, "r²SCAN": 0.027, "PBEsol": 0.031}, "spin_in_its_sphere_in_HSE06": {"s": 0.003, "p": 0.003, "d": 0.005}, "isotropic_a_MHz": {"DD-PBE0": -5.26, "r²SCAN": -5.4}, "axial_b_MHz": {"HSE06": -0.42, "DD-PBE0": -0.38, "r²SCAN": -0.36, "PBEsol": -0.34}, "principal_values_in_HSE06_MHz": [-6.1, -4.98, -4.73], "axis_of_b_in_HSE06": "0.69 0.23 -0.69"}, {"nucleus": "¹³C", "count": 12, "place_Å": "3.29 -1.09 -3.29", "from_the_nearest_atom_with_the_most_spin_Å": 4.78, "neighbours": "4 Si at 1.87 to 1.90 Å", "spin_on_each_atom": {"HSE06": 0.008, "DD-PBE0": 0.009, "r²SCAN": 0.009, "PBEsol": 0.01}, "spin_in_its_sphere_in_HSE06": {"s": 0.002, "p": 0.004}, "isotropic_a_MHz": {"DD-PBE0": 3.05, "r²SCAN": 3.56}, "core's_part_of_a_in_HSE06_MHz": -0.09, "axial_b_MHz": {"HSE06": 0.28, "DD-PBE0": 0.28, "r²SCAN": 0.28, "PBEsol": 0.25}, "principal_values_in_HSE06_MHz": [3.05, 2.23, 2.19], "axis_of_b_in_HSE06": "0.67 -0.30 -0.67"}, {"nucleus": "¹³C", "count": 12, "place_Å": "-1.09 -3.27 -1.09", "from_the_nearest_atom_with_the_most_spin_Å": 3.61, "neighbours": "4 Si at 1.88 to 1.90 Å", "spin_on_each_atom": {"HSE06": 0.004, "DD-PBE0": 0.005, "r²SCAN": 0.005, "PBEsol": 0.007}, "spin_in_its_sphere_in_HSE06": {"p": 0.001}, "isotropic_a_MHz": {"HSE06": 0.1, "DD-PBE0": 0.29, "r²SCAN": 0.5}, "core's_part_of_a_in_HSE06_MHz": -0.05, "axial_b_MHz": {"HSE06": 0.38, "DD-PBE0": 0.36, "r²SCAN": 0.36, "PBEsol": 0.31}, "principal_values_in_HSE06_MHz": [0.85, -0.29, -0.27], "axis_of_b_in_HSE06": "0.26 0.93 0.26"}, {"nucleus": "¹³C", "count": 4, "place_Å": "-3.27 -3.27 -3.27", "from_the_nearest_atom_with_the_most_spin_Å": 5.66, "neighbours": "4 Si at 1.88 to 1.89 Å", "spin_on_each_atom": {"HSE06": 0.001, "DD-PBE0": 0.001, "r²SCAN": 0.002, "PBEsol": 0.003}, "isotropic_a_MHz": {"DD-PBE0": 0.69, "r²SCAN": 0.96}, "core's_part_of_a_in_HSE06_MHz": 0.01, "axial_b_MHz": {"HSE06": 0.09, "DD-PBE0": 0.08, "r²SCAN": 0.08, "PBEsol": 0.07}, "principal_values_in_HSE06_MHz": [0.61, 0.35, 0.35], "axis_of_b_in_HSE06": "0.58 0.58 0.58"}], "agreement_between_methods": {"about": "Each is against HSE06. The overlap is 1 − Σ|s − s′|/Σ(|s| + |s′|) over all atoms, and is 1 where their spins are the same. The counts and the mean are over the shells above that have a principal value of 5 MHz or more in HSE06, and the mean is of the changes' sizes, in the principal value whose axis lies nearest to that of HSE06's largest.", "DD-PBE0": {"overlap_of_the_atoms'_spins": 0.96, "shells_with_the_same_sign_of_a": "3 of 3", "same_strongest_shell": true, "mean_change_in_the_largest_principal_value_percent": 4}, "r²SCAN": {"overlap_of_the_atoms'_spins": 0.93, "shells_with_the_same_sign_of_a": "3 of 3", "same_strongest_shell": true, "mean_change_in_the_largest_principal_value_percent": 24}, "PBEsol": {"overlap_of_the_atoms'_spins": 0.83, "shells_with_the_same_sign_of_a": "3 of 3", "same_strongest_shell": true, "mean_change_in_the_largest_principal_value_percent": 20}}, "host_crystal": {"space_group": "F-43m", "primitive_cell_Å": ["2.1783 -2.1783 0.0000", "-2.1783 0.0000 -2.1783", "2.1783 2.1783 0.0000"], "supercell_matrix": [[-3, 0, 3], [-3, 0, -3], [-3, -6, -3]], "nearest_image_Å": 13.1}, "run_times": ["a rough start in PBEsol or PBEsol+U, an HSE06 relaxation, and the couplings in HSE06 and then in the three other methods, in VASP (216 atoms): 5,369 s on 16 vCPUs (AMD EPYC)."]}